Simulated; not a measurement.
{"material": "P6₃/mmc Ti₃Al(10-10) on P4/mmm MnAl(101)", "family": "joints between two conductors", "design": {"substrate": "MnAl", "film": "Ti3Al", "fit": 1}, "method": "One abrupt interface between two stoichiometric slabs in vacuum, at 0 K, with the film strained to the substrate. Indices are on the axes of each space group's standard setting. Each crystal was relaxed beforehand in r²SCAN+rVV10 in VASP. The learned potential PET-MAD ranked its faces and endings, and with D3 chose the arrangement, and but for magnetic metals and some other magnets set the film's thinning and inner displacements and each slab's far face, which DFT holds as they are. r²SCAN+rVV10 in our DFT code (PAW, 480 eV, dipole correction) relaxed up to 6 Å on each side of the interface, and the same atoms of each slab alone, for up to three pairs of endings. The values are those of the pair with the highest work of separation less the cost of its two cuts, which is the potential's less what the bare slabs gain in DFT.", "check_against_measurements": {"summary": "The works were compared with published values for 30 pairs. The 6 pairs of solid elements, whose values rest on estimated surface energies, were 0.27 J/m² off (root mean square), but the 24 of a metal on a carbide, nitride or boride, mostly measured as liquid drops and then raised by 28% (the median by which the solid metals' calculated surface energies exceed their liquids' measured surface tensions), were 1.3 J/m² too high on average, and their differences hardly beat predicting none (1.15 against 1.26 J/m²). The work functions of 41 faces, nearly all of elements, were 0.31 eV off, and 0.11 eV too low on average. Works between other compounds, and the distance, are unchecked. About a fifth of the library was added after this comparison: most of its magnets, ordered alloys and semimetals, every crystal of over 24 atoms, and those with Pr, Nd or a noble gas.", "properties": {"work of separation": {"bar": "missed, with an error in a change of 1.18 J/m², against a bar of 0.45 and 1.44 for predicting no change", "least_change_taken_as_resolved": "1.45 J/m²"}, "contact potential": {"bar": "missed, with an error in a change of 0.41 eV, against a bar of 0.30 and 0.82 for predicting no change", "least_change_taken_as_resolved": "0.45 eV"}}}, "warnings": ["r²SCAN often makes a magnetic metal's moments too large, as it may MnAl's.", "Nothing tests how far the two crystals would react in time, or whether this interface could be grown. Other faces, endings or oxygen contents can give very different values."], "substrate": {"formula": "MnAl", "space_group": "P4/mmm", "lattice_lengths_A": [2.79, 2.79, 3.52], "face": "(101)", "cells_in_the_ending": 1, "outer_planes_before_relaxing": "Mn₂Al₂, Mn₂Al₂ at 2.2 Å", "on_the_relaxed_bare_face": "each element's outermost atom lies at a depth of 0.0 Å for Al and 0.1 Å for Mn", "bare_work_function_eV": 4.73}, "film": {"formula": "Ti3Al", "space_group": "P6_3/mmc", "lattice_lengths_A": [5.74, 5.74, 4.624], "face": "(10-10)", "cells_in_the_ending": 1, "outer_planes_before_relaxing": "TiAl, Ti₂ at 0.8 Å, Ti₂ at 2.5 Å", "on_the_relaxed_bare_face": "each element's outermost atom lies at a depth of 0.0 Å for Ti and 0.1 Å for Al", "note": "The lattice lengths are the unstrained crystal's, and the bare levels the strained film's.", "bare_work_function_eV": 4.07}, "fit": "2 cells of Ti₃Al(10-10) on 2 of MnAl(101), with [1-210] along [010], in 50.1 Å² and 96 atoms; the film is strained by −2.8% and −2.9% in the plane and +2.8% along its normal", "values": {"work_of_separation_J_per_m2": 3.78, "shortest_distance_across_A": 2.52, "contact_potential_eV": -0.66}, "standard_errors": {"work_of_separation_J_per_m2": 0.04, "contact_potential_eV": 0.31, "shortest_distance_across_A": 0.02}, "definitions": {"work_of_separation_J_per_m2": "The energy to part the interface into two relaxed slabs, with the film still strained.", "shortest_distance_across_A": "The shortest distance between an atom of the substrate and one of the film.", "contact_potential_eV": "The film's work function less the substrate's, on the bare faces that join.", "standard_errors": "Rough allowances for tied endings, a field in a slab, charge in r²SCAN's bands or a semimetal's gap on the k-mesh. They aren't statistical, and leave out the method's own error."}, "search": ["the learned potential PET-MAD, with D3's dispersion, relaxed 32 placings of 2 pairs of endings, and has a work of separation of 4.54 J/m² for this one", "MnAl ends, before relaxing and in one cell of its face, in Mn₂Al₂, Mn₂Al₂ at 2.2 Å", "Ti₃Al ends, before relaxing and in one cell of its face, in TiAl, Ti₂ at 0.8 Å, Ti₂ at 2.5 Å", "MnAl's (101) is (111) on the fcc-like axes that are often used for it", "the potential has no spin, and was given Cr in place of Mn", "in the search, magnetic MnAl kept its bulk's structure throughout"], "other_endings": ["in the same DFT with Ti₃Al ending in Ti₂, TiAl at 0.8 Å, TiAl at 2.5 Å, which ranks 0.07 J/m² behind: contact potential −1.29 eV and work of separation 3.85 J/m², with a bare work function of 3.44 eV for Ti₃Al and Ti–Mn nearest across (its joined cell's furthest atom, of Al, moved 0.22 Å)", "another pair of endings ties with the first, in this ranking or in the potential's alone, so its values could have come first"], "bonding": "shortest distance across 2.52 Å (Ti–Mn, the film's atom first); contacts within 1.17 times their covalent radii and 0.7 Å of both atoms' shortest: Ti–Mn 8.0 per nm² at 2.52 Å, Al–Mn 8.0 per nm² at 2.55 Å, Ti–Al 23.9 per nm² at 2.88–2.90 Å", "magnetism": ["bulk MnAl is antiferromagnetic, with 3.1 µB on Mn, which came lowest from 6 collinear starts in VASP's r²SCAN before it was relaxed, by 30 meV for each magnetic atom; longer and non-collinear orders weren't tried, and the real crystal's may differ", "in our DFT code's spheres, which differ from VASP's, its magnetic atoms nearest the interface have 2.8 µB on Mn, against 3.7 µB on Mn at the bare face; inside the slab they have 3.2 µB on Mn", "MnAl's cells are counted as magnetic ones, and its slab's moments needn't cancel", "with spins started as in the bulk, the joined cell has 0.2 µB, and its parts 0.0"], "moments_of_the_structures_atoms_bohr_magnetons": [3.64, 0.02, -3.64, -0.02, 3.14, -0.01, -3.14, 0.01, 3.16, 0.0, -3.16, -0.0, 3.09, 0.0, -3.09, -0.0, 3.14, -0.01, -3.14, 0.01, 2.8, -0.03, -2.8, 0.03, 3.64, 0.02, -3.64, -0.02, 3.14, -0.01, -3.14, 0.01, 3.16, 0.0, -3.16, -0.0, 3.09, 0.0, -3.09, -0.0, 3.14, -0.01, -3.14, 0.01, 2.8, -0.03, -2.8, 0.03, 0.95, -0.02, -0.3, -0.55, -0.07, -0.05, 0.01, 0.28, -0.05, -0.0, -0.09, -0.08, -0.03, -0.02, 0.0, 0.04, -0.01, -0.0, 0.03, 0.03, 0.01, 0.01, 0.01, 0.65, 0.95, -0.02, -0.3, -0.55, -0.07, -0.05, 0.01, 0.27, -0.05, -0.0, -0.07, -0.06, -0.02, -0.02, 0.0, 0.1, -0.01, -0.0, -0.0, -0.01, -0.01, -0.01, -0.01, -0.65], "structure": {"cell_A": [[5.581, 0.0, 0.0], [0.0, 8.984, 0.0], [0.0, 0.0, 40.32]], "symbols": "Mn Al Mn Al Mn Al Mn Al Mn Al Mn Al Mn Al Mn Al Mn Al Mn Al Mn Al Mn Al Mn Al Mn Al Mn Al Mn Al Mn Al Mn Al Mn Al Mn Al Mn Al Mn Al Mn Al Mn Al Ti Al Ti Ti Ti Ti Al Ti Ti Al Ti Ti Ti Ti Al Ti Ti Al Ti Ti Ti Ti Al Ti Ti Al Ti Ti Ti Ti Al Ti Ti Al Ti Ti Ti Ti Al Ti Ti Al Ti Ti Ti Ti Al Ti", "substrate_atoms": 48, "positions_from_the_learned_potential_A": [[0.0, 0.32, 6.94], [1.4, 7.06, 6.94], [0.0, 4.81, 6.94], [1.4, 2.56, 6.94], [0.0, 2.05, 9.12], [1.4, 8.79, 9.12], [0.0, 6.54, 9.12], [1.4, 4.3, 9.12], [0.0, 3.78, 11.31], [1.4, 1.54, 11.31], [0.0, 8.28, 11.31], [1.4, 6.03, 11.31], [0.0, 5.52, 13.5], [1.4, 3.27, 13.5], [0.0, 1.03, 13.5], [1.4, 7.76, 13.5], [0.0, 7.25, 15.68], [1.4, 5.0, 15.68], [0.0, 2.76, 15.68], [1.4, 0.51, 15.68], [0.0, 0.0, 17.87], [1.4, 6.74, 17.87], [0.0, 4.49, 17.87], [1.4, 2.25, 17.87], [2.79, 0.32, 6.94], [4.19, 7.06, 6.94], [2.79, 4.81, 6.94], [4.19, 2.56, 6.94], [2.79, 2.05, 9.12], [4.19, 8.79, 9.12], [2.79, 6.54, 9.12], [4.19, 4.3, 9.12], [2.79, 3.78, 11.31], [4.19, 1.54, 11.31], [2.79, 8.28, 11.31], [4.19, 6.03, 11.31], [2.79, 5.52, 13.5], [4.19, 3.27, 13.5], [2.79, 1.03, 13.5], [4.19, 7.76, 13.5], [2.79, 7.25, 15.68], [4.19, 5.0, 15.68], [2.79, 2.76, 15.68], [4.19, 0.51, 15.68], [2.79, 0.0, 17.87], [4.19, 6.74, 17.87], [2.79, 4.49, 17.87], [4.19, 2.25, 17.87], [4.17, 6.68, 33.38], [1.38, 6.68, 33.23], [2.79, 4.44, 32.35], [5.57, 4.44, 32.36], [5.54, 6.68, 30.78], [2.79, 6.68, 30.77], [1.38, 4.44, 29.87], [4.17, 4.44, 29.76], [1.38, 6.68, 28.3], [4.17, 6.68, 28.19], [5.56, 4.43, 27.31], [2.78, 4.44, 27.31], [2.78, 6.69, 25.66], [5.56, 6.68, 25.65], [4.17, 4.44, 24.78], [1.38, 4.44, 24.66], [4.17, 6.68, 23.15], [1.38, 6.69, 23.08], [2.75, 4.44, 22.28], [0.01, 4.44, 22.27], [0.01, 6.69, 20.5], [2.79, 6.69, 20.51], [1.39, 4.44, 19.9], [4.18, 4.45, 19.82], [4.17, 2.19, 33.38], [1.38, 2.19, 33.23], [2.79, 8.93, 32.35], [5.57, 8.93, 32.36], [5.54, 2.19, 30.78], [2.79, 2.19, 30.77], [1.38, 8.93, 29.87], [4.17, 8.93, 29.76], [1.38, 2.19, 28.3], [4.17, 2.19, 28.19], [5.56, 8.93, 27.31], [2.78, 8.93, 27.31], [2.78, 2.2, 25.66], [5.56, 2.19, 25.65], [4.17, 8.93, 24.78], [1.38, 8.93, 24.66], [4.17, 2.19, 23.15], [1.38, 2.19, 23.08], [2.75, 8.93, 22.28], [0.01, 8.93, 22.27], [0.01, 2.2, 20.5], [2.79, 2.2, 20.51], [1.4, 8.93, 19.9], [4.19, 8.94, 19.81]], "relaxed_positions_A": [[0.0, 0.32, 6.94], [1.4, 7.06, 6.94], [0.0, 4.81, 6.94], [1.4, 2.56, 6.94], [0.0, 2.05, 9.12], [1.4, 8.79, 9.12], [0.0, 6.54, 9.12], [1.4, 4.3, 9.12], [0.0, 3.78, 11.31], [1.4, 1.54, 11.31], [0.0, 8.28, 11.31], [1.4, 6.03, 11.31], [0.0, 5.5, 13.49], [1.39, 3.24, 13.52], [0.0, 1.01, 13.49], [1.39, 7.73, 13.52], [-0.0, 7.19, 15.74], [1.39, 4.97, 15.65], [-0.0, 2.69, 15.74], [1.39, 0.48, 15.65], [-0.02, -0.03, 17.75], [1.39, 6.72, 18.03], [-0.02, 4.47, 17.75], [1.39, 2.23, 18.03], [2.79, 0.32, 6.94], [4.19, 7.06, 6.94], [2.79, 4.81, 6.94], [4.19, 2.56, 6.94], [2.79, 2.05, 9.12], [4.19, 8.79, 9.12], [2.79, 6.54, 9.12], [4.19, 4.3, 9.12], [2.79, 3.78, 11.31], [4.19, 1.54, 11.31], [2.79, 8.28, 11.31], [4.19, 6.03, 11.31], [2.79, 5.5, 13.49], [4.19, 3.24, 13.52], [2.79, 1.01, 13.49], [4.19, 7.73, 13.52], [2.79, 7.19, 15.74], [4.18, 4.97, 15.64], [2.79, 2.69, 15.74], [4.18, 0.48, 15.64], [2.81, -0.03, 17.75], [4.18, 6.72, 18.04], [2.81, 4.47, 17.75], [4.18, 2.23, 18.04], [4.18, 6.72, 33.44], [1.39, 6.72, 33.3], [2.8, 4.47, 32.42], [5.58, 4.47, 32.42], [5.55, 6.72, 30.84], [2.8, 6.72, 30.83], [1.39, 4.47, 29.93], [4.18, 4.47, 29.82], [1.39, 6.72, 28.36], [4.18, 6.72, 28.25], [5.57, 4.47, 27.37], [2.79, 4.47, 27.37], [2.79, 6.72, 25.72], [5.57, 6.71, 25.72], [4.18, 4.47, 24.84], [1.39, 4.47, 24.72], [4.18, 6.71, 23.23], [1.39, 6.72, 23.13], [2.76, 4.47, 22.33], [0.02, 4.47, 22.33], [-0.0, 6.72, 20.56], [2.79, 6.72, 20.56], [1.39, 4.47, 19.87], [4.18, 4.48, 19.86], [4.18, 2.22, 33.44], [1.39, 2.22, 33.3], [2.8, 8.96, 32.42], [5.58, 8.96, 32.42], [5.55, 2.22, 30.84], [2.8, 2.23, 30.83], [1.39, 8.96, 29.93], [4.18, 8.96, 29.82], [1.39, 2.23, 28.36], [4.18, 2.22, 28.25], [5.57, 8.96, 27.37], [2.79, 8.97, 27.37], [2.79, 2.23, 25.72], [5.57, 2.22, 25.72], [4.18, 8.96, 24.84], [1.39, 8.96, 24.72], [4.18, 2.22, 23.23], [1.39, 2.22, 23.13], [2.76, 8.96, 22.33], [0.02, 8.96, 22.33], [-0.0, 2.23, 20.56], [2.79, 2.23, 20.56], [1.39, 8.96, 19.87], [4.18, 8.97, 19.86]], "largest_force_eV_per_A": 0.057}, "notes_on_the_results": {"warnings": ["The MnAl that is made as a ferromagnet has extra Mn (Fang et al., Sci. Rep. 8, 2525), which this crystal lacks."]}, "run_times": ["structure search with the learned potential PET-MAD and D3 (96 atoms): 141 s on 16 vCPUs (AMD EPYC).", "r²SCAN+rVV10 relaxation of a slab in our DFT code, 5 runs (48 to 96 atoms): 58 to 2,215 s each on 16 vCPUs (AMD EPYC, Intel Xeon).", "r²SCAN+rVV10 single point of a slab in our DFT code, 2 runs (96 atoms): 482 to 871 s each on 60 vCPUs (AMD EPYC, Intel Xeon).", "r²SCAN+rVV10 single point of a slab in our DFT code, 3 runs (48 atoms): 16 to 49 s each on 16 vCPUs (AMD EPYC)."]}